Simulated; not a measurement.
{"formula": "Ba2AgAu3As4", "space_group": "P-4m2", "property": "orbital make-up of the electronic states", "method": {"name": "r²SCAN, with Löwdin's projections of the states", "program": "our DFT code", "known_error": "In our tests on 61 crystals, our DFT code and VASP agreed within 0.05 eV on a centre and 1 point on a share nine times in ten, but another choice of orbitals often changes a share by 10 to 60% of itself, and typically moves a centre by 0.1 eV, or by 0.3 for an early metal's d and 0.7 for a metal's p."}, "notes": ["Our DFT code projects the states on free atoms' orbitals, made orthogonal by Löwdin's method, and our own script averages over energy, so counts and shares are approximate.", "A shell's centre is the mean energy of the middle 80% of its filled states, over all its element's atoms, and its marks are the means around their 10% and 90% points. Its count includes its share of the bonds, so a formally empty shell has one too.", "Energies are from the Fermi level, and states are counted down to −12 eV, or −17 for Ba 5p, As 4s and As 4p. A shell may have gaps between its marks, so its centre is a mean and needn't be a level. Weight in a distant band can pull a mark far out, and the centre too.", "Densities of states are of both spins, and are converged to about 5%, except beside narrow peaks and in dips. Those at the Fermi level are averaged over about 0.1 eV, so beside a steep edge they take in its tail.", "The rest of the states lies in shells that aren't named, such as most elements' outer s, or in no orbital, as between the atoms. Most metals' empty p shells aren't projected on, so their neighbours' counts and shares take in part of that weight.", "The empty d shell of Ba is projected on for the shares, and not for the counts.", "The d shell of Ba is wide enough to take in part of the neighbours' states, so its weight at the Fermi level can be too high.", "These states are calculated without spin–orbit coupling, which would split Au 5d and Ba 5p."], "values": {"filled_shells": {"Ba 5p": {"electrons_per_atom": 6.0, "centre_eV": -13.64, "lower_mark_eV": -13.9, "upper_mark_eV": -12.7}, "Ag 4d": {"electrons_per_atom": 9.8, "centre_eV": -4.7, "lower_mark_eV": -5.6, "upper_mark_eV": -3.4}, "Au 5d": {"electrons_per_atom": 9.6, "centre_eV": -4.83, "lower_mark_eV": -6.0, "upper_mark_eV": -3.0}, "As 4s": {"electrons_per_atom": 1.8, "centre_eV": -10.92, "lower_mark_eV": -12.6, "upper_mark_eV": -4.6}, "As 4p": {"electrons_per_atom": 4.0, "centre_eV": -3.18, "lower_mark_eV": -6.3, "upper_mark_eV": -0.6}}, "states_at_the_fermi_level_per_eV_per_atom": 0.41, "mean_states_per_eV_per_atom_in_ranges_from_the_fermi_level": {"−1.5 to 0 eV": 0.46, "−0.3 to 0 eV": 0.4, "0 to 0.3 eV": 0.34, "0 to 1.5 eV": 0.23}, "shares_at_the_fermi_level_percent": {"As 4p": 63, "Au 5d": 16, "Ba 5d": 10, "Ag 4d": 3, "As 4s": 3, "the rest": 6}, "states_at_the_fermi_level_per_eV_per_atom_of_its_element": {"Ba 5d": 0.19, "Ag 4d": 0.11, "Au 5d": 0.22, "As 4s": 0.027, "As 4p": 0.64}}, "structure": {"cell": {"a": 4.711, "c": 10.486}, "sites": [["Ba", "2g", 0, 0.5, 0.2513], ["Ag", "1a", 0, 0, 0], ["Au", "1b", 0.5, 0.5, 0], ["Au", "2g", 0, 0.5, 0.6171], ["As", "1c", 0.5, 0.5, 0.5], ["As", "1d", 0, 0, 0.5], ["As", "2g", 0, 0.5, 0.8665]], "relaxed_in": "r²SCAN", "starting_structure": "a calculated one from the Alexandria database"}, "ground_state": {"method": "r²SCAN", "program": "our DFT code", "energy_above_hull_meV_per_atom": 60, "magnetic_order": "none"}, "notes_on_the_results": {"notes": ["Within 1.5 eV of the Fermi level the density of states, per eV and atom and averaged over about 0.1 eV, is highest (0.66) at −1.30 eV. Within 1.5 eV of the Fermi level it is lowest (0.16) at +0.85 eV."]}, "run_times": {"this_property": ["Our DFT code, r²SCAN single point with density of states, 2 runs (10 atoms, 256 k-points, 1,372-point k-mesh for the density of states): 40 to 42 s each on 16 vCPUs (AMD EPYC).", "Of these, the runs added for the analysis of the shells (methods run: r²SCAN) used 11 vCPU-minutes.", "Of these, the runs added for the analysis of the Fermi level (methods run: r²SCAN) used 11 vCPU-minutes.", "A calculation may also rest on runs that weren't added for it."]}}